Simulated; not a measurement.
{"formula": "Ag2Se", "space_group": "Pnma", "property": "core-level shift in X-ray photoemission", "of": {"line": "Ag 3d", "reference": "silver, in space group 225"}, "method": {"name": "r²SCAN without spin–orbit coupling, with a core electron taken out of one atom in a supercell of 48 atoms, and the valence electrons relaxed (ΔSCF). Our own script subtracts the reference crystal's result", "program": "VASP 6.6.1, with our DFT code and pydefect 0.10.1 for a charged supercell's images", "known_error": "In our tests on 31 lines of mostly covalent crystals with a gap and no oxygen or halogen, it missed the measured shifts by 0.3 eV on average, usually too high, and by about 0.9 in diamond, AlN and ZnS, while in ionic oxides most shifts were about 1 eV too high."}, "notes": ["The hole leaves the supercell charged. The screening part includes a correction of +0.10 eV for its periodic images, with the electrons' permittivity of 16.1 to 27.0 that our DFT code gives in r²SCAN.", "Counted from the valence band's top, as the known error's measurements of such crystals are too, a shift tells as much of that top as of the atom's charge. Counted from the Fermi level, as most spectra are, the line would lie higher by up to that top's real distance from the conduction band. The top is r²SCAN's, whose error differs between kinds of state, so a small shift between two crystals with unlike tops may be the functional's.", "The sites of Ag are numbered as the structure lists them, and a value without a site is the mean over its atoms.", "A positive shift is a higher binding energy than the reference's. The initial-state part is from the level's depth in the ground state, and the screening part is positive where the hole is screened less well than in the reference. Satellites, vibrations and surfaces are left out.", "The level's depth is from the crystal's own cell, and the screening part from two runs of the supercell with the same settings, with the hole and without. There the hole's atom is a species of its own, and the others may have softer PAW files.", "The reference was calculated at its measured structure.", "The remaining notes are on the crystal's structure and ground state.", "r²SCAN puts Cu's and Ag's filled d levels too high, so such a compound's gap is typically 0.6 to 1.1 eV too narrow, and can close."], "structure": {"cell": {"a": 7.163, "b": 4.887, "c": 6.993}, "sites": [["Ag", "4c", 0.0763, 0.25, 0.2012], ["Ag", "4c", 0.3899, 0.25, 0.9292], ["Se", "4c", 0.2823, 0.25, 0.5307]], "relaxed_in": "r²SCAN", "starting_structure": "a calculated one from the Open Quantum Materials Database"}, "values": {"binding_energy_from_the_valence_band_top_eV": 367.98, "binding_energy_shift_eV": -0.32, "initial_state_part_eV": -0.83, "screening_part_eV": 0.52, "binding_energy_from_the_valence_band_top_by_site_eV": {"Ag1": 367.93, "Ag2": 368.04}, "binding_energy_shift_by_site_eV": {"Ag1": -0.37, "Ag2": -0.26}, "initial_state_part_by_site_eV": {"Ag1": -0.88, "Ag2": -0.79}, "screening_part_by_site_eV": {"Ag1": 0.51, "Ag2": 0.53}, "counted_from": "the valence band's top", "reference_counted_from": "the Fermi level"}, "ground_state": {"method": "r²SCAN", "program": "our DFT code", "energy_above_hull_meV_per_atom": 9, "magnetic_order": "none"}, "notes_on_the_results": {"notes": ["The remaining notes are on the crystal's structure and ground state.", "The crystal lies 9 meV per atom above another structure of this formula, a measured one (COD 2230972) in space group P2_12_12_1."]}, "run_times": {"this_property": ["Our DFT code, r²SCAN DFPT permittivity and Born charges with their ground state (12 atoms, 128 k-points, 250-point k-mesh for the density and further k-points of its own for the field's response): 3.7 min on 16 vCPUs (AMD EPYC).", "pydefect, image-charge correction: 2 s on 4 vCPUs (Intel Xeon).", "Its runs, timed or not, include those on its reference."]}}